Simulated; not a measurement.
{"formula": "BiSc2IrO8", "space_group": "Cmmm", "property": "infrared spectrum", "method": {"name": "r²SCAN, from the harmonic vibrations at Γ and the Born charges, with those charges from Berry phases, and with the electronic permittivity in HSE06", "program": "dft", "known_error": "In our tests of r²SCAN on 200 measured infrared and Raman lines of 41 crystals, half of the frequencies were within 1.6% and nine in ten within 7%, soft ones worst, but no intensity was compared with a measurement; none of those tests was on a magnet."}, "notes": ["In our tests HSE06's electronic permittivity was 5% below the measured one in MnO, and 7 to 25% below PBEsol+U's in four oxides.", "By symmetry, the optical modes are 5Ag + 3B1g + 4B2g + 3B3g, seen in Raman spectra alone; 6B1u + 6B2u + 5B3u, seen in infrared spectra alone; and Au, seen in neither.", "Only a few kinds of bond are examined in naming a mode's motion, so it may also stretch others.", "The lines are at their harmonic, transverse frequencies. Stability away from Γ wasn't calculated. Intensities are areas, averaged over directions and for a mole of the formula as it's written. A relative one has the largest as 100, and is null where symmetry forbids the line. Brackets give the direction of the field that is absorbed. Only the main shares of the kinetic energy are given.", "The values leave out spin–orbit coupling.", "The remaining notes are on the crystal's structure and ground state.", "The magnetic orders were compared without spin–orbit coupling, which is strong on Ir, and can change which is lowest.", "r²SCAN can choose the wrong magnetic order, or give one to a crystal that really has none."], "caution": "The crystal's structure or ground state is in some doubt; see the notes after the results.", "structure": {"cell": {"a": 6.674, "b": 6.835, "c": 6.43}, "sites": [["Bi", "2a", 0, 0, 0], ["Sc", "4l", 0, 0.5, 0.2544], ["Ir", "2d", 0, 0, 0.5], ["O", "4g", 0.3119, 0, 0], ["O", "4h", 0.2873, 0, 0.5], ["O", "8n", 0, 0.1889, 0.2697]], "relaxed_in": "r²SCAN", "starting_structure": "a calculated one from the Alexandria database"}, "values": {"infrared_active_lines": 17, "strongest_line_cm-1": 503, "its_intensity_km_per_mol": 4658, "total_intensity_km_per_mol": 14726, "highest_polar_longitudinal_frequency_cm-1": 768, "lines": [{"frequency_cm-1": 109, "symmetry": "B2u (∥ b)", "relative_intensity": 2, "raman_active": false, "kinetic_energy": "Bi 58%, Ir 31%"}, {"frequency_cm-1": 113, "symmetry": "B1g", "relative_intensity": null, "raman_active": true, "kinetic_energy": "O 100%"}, {"frequency_cm-1": 154, "symmetry": "B3u (∥ a)", "relative_intensity": 5, "raman_active": false, "kinetic_energy": "Bi 49%, Ir 37%"}, {"frequency_cm-1": 156, "symmetry": "B1u (∥ c)", "relative_intensity": 0, "raman_active": false, "kinetic_energy": "Sc 54%, Bi 26%, O 16%"}, {"frequency_cm-1": 173, "symmetry": "B2g", "relative_intensity": null, "raman_active": true, "kinetic_energy": "Sc 80%, O 20%"}, {"frequency_cm-1": 212, "symmetry": "B2u (∥ b)", "relative_intensity": 4, "raman_active": false, "kinetic_energy": "O 88%"}, {"frequency_cm-1": 222, "symmetry": "B3g", "relative_intensity": null, "raman_active": true, "kinetic_energy": "Sc 98%"}, {"frequency_cm-1": 243, "symmetry": "B1g", "relative_intensity": null, "raman_active": true, "kinetic_energy": "O 100%"}, {"frequency_cm-1": 248, "symmetry": "B1u (∥ c)", "relative_intensity": 10, "raman_active": false, "kinetic_energy": "Ir 44%, Bi 39%"}, {"frequency_cm-1": 251, "symmetry": "B3u (∥ a)", "relative_intensity": 49, "raman_active": false, "kinetic_energy": "Sc 53%, O 39%"}, {"frequency_cm-1": 258, "symmetry": "B2g", "relative_intensity": null, "raman_active": true, "kinetic_energy": "O 86%"}, {"frequency_cm-1": 271, "symmetry": "B2u (∥ b)", "relative_intensity": 25, "raman_active": false, "kinetic_energy": "Sc 83%"}, {"frequency_cm-1": 304, "symmetry": "Au", "relative_intensity": null, "raman_active": false, "kinetic_energy": "O 100%"}, {"frequency_cm-1": 326, "symmetry": "B2u (∥ b)", "relative_intensity": 2, "raman_active": false, "kinetic_energy": "O 86%"}, {"frequency_cm-1": 349, "symmetry": "B3u (∥ a)", "relative_intensity": 4, "raman_active": false, "kinetic_energy": "O 41%, Sc 28%, Ir 22%"}, {"frequency_cm-1": 359, "symmetry": "Ag", "relative_intensity": null, "raman_active": true, "kinetic_energy": "Sc 87%"}, {"frequency_cm-1": 372, "symmetry": "B1g", "relative_intensity": null, "raman_active": true, "kinetic_energy": "O 100%"}, {"frequency_cm-1": 389, "symmetry": "B1u (∥ c)", "relative_intensity": 63, "raman_active": false, "kinetic_energy": "O 67%, Sc 22%"}, {"frequency_cm-1": 406, "symmetry": "B2g", "relative_intensity": null, "raman_active": true, "kinetic_energy": "O 98%"}, {"frequency_cm-1": 435, "symmetry": "B2g", "relative_intensity": null, "raman_active": true, "kinetic_energy": "O 95%"}, {"frequency_cm-1": 448, "symmetry": "B3g", "relative_intensity": null, "raman_active": true, "kinetic_energy": "O 98%"}, {"frequency_cm-1": 461, "symmetry": "B2u (∥ b)", "relative_intensity": 0, "raman_active": false, "kinetic_energy": "O 97%"}, {"frequency_cm-1": 462, "symmetry": "B1u (∥ c)", "relative_intensity": 3, "raman_active": false, "kinetic_energy": "O 95%", "motion": "stretches Ir–O"}, {"frequency_cm-1": 501, "symmetry": "Ag", "relative_intensity": null, "raman_active": true, "kinetic_energy": "O 88%"}, {"frequency_cm-1": 503, "symmetry": "B3u (∥ a)", "relative_intensity": 100, "raman_active": false, "kinetic_energy": "O 95%", "motion": "stretches Ir–O"}, {"frequency_cm-1": 545, "symmetry": "B1u (∥ c)", "relative_intensity": 3, "raman_active": false, "kinetic_energy": "O 94%"}, {"frequency_cm-1": 550, "symmetry": "B3u (∥ a)", "relative_intensity": 0, "raman_active": false, "kinetic_energy": "O 92%"}, {"frequency_cm-1": 592, "symmetry": "B2u (∥ b)", "relative_intensity": 41, "raman_active": false, "kinetic_energy": "O 90%", "motion": "stretches Ir–O"}, {"frequency_cm-1": 599, "symmetry": "B3g", "relative_intensity": null, "raman_active": true, "kinetic_energy": "O 99%", "motion": "stretches Ir–O"}, {"frequency_cm-1": 606, "symmetry": "Ag", "relative_intensity": null, "raman_active": true, "kinetic_energy": "O 99%", "motion": "stretches Ir–O"}, {"frequency_cm-1": 628, "symmetry": "Ag", "relative_intensity": null, "raman_active": true, "kinetic_energy": "O 100%"}, {"frequency_cm-1": 666, "symmetry": "B1u (∥ c)", "relative_intensity": 1, "raman_active": false, "kinetic_energy": "O 98%"}, {"frequency_cm-1": 759, "symmetry": "Ag", "relative_intensity": null, "raman_active": true, "kinetic_energy": "O 100%", "motion": "stretches Ir–O"}]}, "ground_state": {"method": "r²SCAN", "program": "dft", "energy_above_hull_meV_per_atom": 0, "magnetic_order": "antiferromagnetic"}, "notes_on_the_results": {"notes": ["The Born charges, as means over directions and each element's atoms, are 4.93 for Bi, 4.84 for Sc, 4.53 for Ir and −2.39 for O. A line's dipole needn't follow from the mean Born charges, since their principal values run from 2.94 to 6.37 for Bi, from 2.58 to 7.35 for Ir and from −5.48 to −1.11 for O.", "The remaining notes are on the crystal's structure and ground state.", "Without a U, the gap in r²SCAN of a compound with moments on an open d shell can be several times too narrow."]}, "run_times": {"this_property": ["r²SCAN finite-difference Γ-point phonons with their ground state (24 atoms, 75 k-points, spin-polarised): 7.6 min on 16 vCPUs (Intel Xeon).", "r²SCAN single point with Berry-phase polarisation, 18 runs (24 atoms, 6×6×6 k-mesh, spin-polarised): 10 s to 2.2 min each on 16 vCPUs, summing to 19 min.", "HSE06 single point (24 atoms, 32 k-points, spin-polarised): 92 s on 16 vCPUs (Intel Xeon).", "HSE06 DFPT permittivity and Born charges with their ground state (24 atoms, 32 k-points, further k-points of its own for the field's response, spin-polarised): 9.3 min on 32 vCPUs (Intel Xeon).", "Together these used 12 vCPU-hours."]}}